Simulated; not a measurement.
{"material": "MoCo2B4", "structure_type": "space group Immm", "space_group": "Immm (71)", "method": "Plane-wave PAW DFT, on a perfect, fully ordered crystal. r²SCAN, PBEsol and RPBE each relaxed it at 0 K within its space group, and searched its primitive cell for a lower electronic or magnetic state. Each keeps its own lattice. The main method is r²SCAN, whose lattice and moments any further method takes, with no such search. Spin–orbit coupling is left out unless it's named. Each film or square line is a flawless single crystal at 295 K, with the bulk's bands, and with walls that are assumed to scatter every electron diffusely. Grain boundaries, liners, surface states and confinement are left out, so the narrowest widths only show that model's limit. It's solved in the relaxation-time approximation, in which each state takes the transport time of the nearest patch of the Fermi surface in the bulk's full Boltzmann solution for scattering by phonons. A mean is over 192 evenly spread orientations, as for long grains in series.", "lab_check": "This model passed its lab check on elemental metals' films. With diffuse faces the main method differed from 16 measured rises in resistivity of thin single-crystal films, of 6 elemental metals and nearly all from one laboratory, by 39% on average (12 too low), where our limit for passing is 50%, and gave about half of the one magnet's. It differed from 12 less certain values by a factor of 1.5 on average. An earlier study of this model missed a stricter limit on more films. Lines are unchecked. No compound has a firm check.", "conventional_cell_by_method": {"r²SCAN": {"a_A": 3.0121, "b_A": 3.0446, "c_A": 12.3658}, "PBEsol": {"a_A": 3.0055, "b_A": 3.0304, "c_A": 12.3468}, "RPBE": {"a_A": 3.0401, "b_A": 3.0822, "c_A": 12.5071}}, "primitive_cell_in_r²SCAN": {"vectors_A": [[-1.506, 1.5223, 6.1829], [1.506, -1.5223, 6.1829], [1.506, 1.5223, -6.1829]], "fractional_sites": [["Mo", 0.0, 0.0, 0.0], ["Co", 0.1856, 0.6856, 0.5], ["Co", 0.8144, 0.3144, 0.5], ["B", 0.425, 0.425, 0.0], ["B", 0.575, 0.575, 0.0], ["B", 0.3477, 0.8477, 0.5], ["B", 0.6523, 0.1523, 0.5]]}, "largest_difference_from_a_fuller_solution_on_the_Cartesian_axes_at_5_to_20_nm_percent": {"r²SCAN": 2.9, "PBEsol": 2.8, "RPBE": 3.0, "r²SCAN with spin–orbit coupling": 2.9}, "widths_nm": [2, 3, 4, 5, 7, 10, 15, 20, 30, 50], "mean_resistivity_uohm_cm": {"r²SCAN": {"bulk": 11.6, "film": [45.6, 35.6, 30.3, 26.9, 22.9, 19.6, 17.0, 15.6, 14.2, 13.1], "line": [91.0, 65.1, 52.0, 44.0, 34.8, 27.8, 22.3, 19.5, 16.7, 14.6]}, "PBEsol": {"bulk": 10.9, "film": [44.2, 34.5, 29.3, 26.0, 22.0, 18.8, 16.2, 14.9, 13.5, 12.4], "line": [89.1, 63.6, 50.7, 42.9, 33.8, 27.0, 21.5, 18.8, 16.0, 13.9]}, "RPBE": {"bulk": 12.6, "film": [47.2, 37.0, 31.6, 28.2, 24.0, 20.7, 18.0, 16.7, 15.2, 14.1], "line": [92.5, 66.5, 53.3, 45.3, 36.0, 28.9, 23.4, 20.6, 17.8, 15.6]}, "r²SCAN with spin–orbit coupling": {"bulk": 11.8, "film": [46.0, 36.0, 30.6, 27.2, 23.1, 19.9, 17.2, 15.8, 14.4, 13.3], "line": [91.7, 65.6, 52.4, 44.4, 35.2, 28.1, 22.5, 19.7, 16.9, 14.7]}}, "least_and_most_of_the_orientations_tried_in_r²SCAN_uohm_cm": {"film": {"5 nm": [16.6, 40.2], "10 nm": [12.9, 28.2], "20 nm": [10.9, 21.7]}, "line": {"5 nm": [26.1, 65.5], "10 nm": [17.5, 40.5], "20 nm": [13.1, 27.7]}}, "by_top_face_in_r²SCAN_uohm_cm": {"(001), with the current along [100]": {"film": {"5 nm": 21.0, "10 nm": 16.3, "20 nm": 13.5}, "line": {"5 nm": 37.9, "10 nm": 24.3, "20 nm": 17.2}}, "(001), with the current at right angles to [100]": {"film": {"5 nm": 16.6, "10 nm": 12.9, "20 nm": 10.9}, "line": {"5 nm": 26.1, "10 nm": 17.5, "20 nm": 13.1}}, "(100), with the current along [010]": {"film": {"5 nm": 17.5, "10 nm": 13.3, "20 nm": 11.1}, "line": {"5 nm": 26.2, "10 nm": 17.6, "20 nm": 13.2}}, "(100), with the current at right angles to [010]": {"film": {"5 nm": 35.2, "10 nm": 26.4, "20 nm": 21.2}, "line": {"5 nm": 65.3, "10 nm": 40.4, "20 nm": 27.6}}, "(010), with the current along [100]": {"film": {"5 nm": 25.7, "10 nm": 18.3, "20 nm": 14.3}, "line": {"5 nm": 37.9, "10 nm": 24.3, "20 nm": 17.2}}, "(010), with the current at right angles to [100]": {"film": {"5 nm": 40.2, "10 nm": 28.2, "20 nm": 21.7}, "line": {"5 nm": 65.3, "10 nm": 40.4, "20 nm": 27.6}}, "(110), with the current along [1-10]": {"film": {"5 nm": 24.4, "10 nm": 17.1, "20 nm": 13.2}, "line": {"5 nm": 34.8, "10 nm": 22.1, "20 nm": 15.7}}, "(110), with the current at right angles to [1-10]": {"film": {"5 nm": 39.5, "10 nm": 28.0, "20 nm": 21.6}, "line": {"5 nm": 65.5, "10 nm": 40.5, "20 nm": 27.7}}, "(101), with the current along [010]": {"film": {"5 nm": 17.5, "10 nm": 13.4, "20 nm": 11.1}, "line": {"5 nm": 26.2, "10 nm": 17.6, "20 nm": 13.2}}, "(101), with the current at right angles to [010]": {"film": {"5 nm": 37.5, "10 nm": 27.0, "20 nm": 21.1}, "line": {"5 nm": 65.1, "10 nm": 40.0, "20 nm": 27.2}}, "(011), with the current along [100]": {"film": {"5 nm": 25.3, "10 nm": 18.1, "20 nm": 14.2}, "line": {"5 nm": 38.0, "10 nm": 24.3, "20 nm": 17.2}}, "(011), with the current at right angles to [100]": {"film": {"5 nm": 37.2, "10 nm": 26.7, "20 nm": 20.9}, "line": {"5 nm": 61.6, "10 nm": 38.5, "20 nm": 26.6}}, "(111), with the current along [1-10]": {"film": {"5 nm": 24.2, "10 nm": 17.0, "20 nm": 13.2}, "line": {"5 nm": 34.9, "10 nm": 22.2, "20 nm": 15.7}}, "(111), with the current at right angles to [1-10]": {"film": {"5 nm": 38.2, "10 nm": 27.3, "20 nm": 21.3}, "line": {"5 nm": 64.5, "10 nm": 40.0, "20 nm": 27.3}}}, "mean_resistivity_of_a_10_nm_line": {"range_across_methods_as_percent_of_their_mean": 7.1, "over_copper's_in_the_same_functional": {"r²SCAN": 3.43, "PBEsol": 3.36, "RPBE": 3.34, "r²SCAN with spin–orbit coupling": 3.46}}, "mean_resistivity_of_a_5_nm_line": {"range_across_methods_as_percent_of_their_mean": 5.4, "over_copper's_in_the_same_functional": {"r²SCAN": 3.03, "PBEsol": 2.99, "RPBE": 2.93, "r²SCAN with spin–orbit coupling": 3.06}}, "run_times": ["relaxation of the crystal, with no result as it ran out of memory, 3 runs: 437 to 923 s each on 32 vCPUs (AMD EPYC 9755, Intel Xeon).", "r²SCAN relaxation of the crystal, with a search for lower electronic states, in the DFT code (7 atoms): 117 s on one H100.", "PBEsol relaxation of the crystal, with a search for lower electronic states, in the DFT code (7 atoms): 91 s on one H100.", "RPBE relaxation of the crystal, with a search for lower electronic states, in the DFT code (7 atoms): 82 s on one H100.", "r²SCAN phonons and phonon-limited resistivity, in the DFT code (7 atoms): 16,318 s on 32 vCPUs (AMD EPYC 9755).", "PBEsol phonons and phonon-limited resistivity, in the DFT code (7 atoms): 8,781 s on 32 vCPUs (AMD EPYC 9755).", "RPBE phonons and phonon-limited resistivity, in the DFT code (7 atoms): 247 s on one H100.", "phonons and phonon-limited resistivity in the DFT code, with no result as it passed its time limit: 43,204 s on 32 vCPUs (Intel Xeon).", "r²SCAN with spin–orbit coupling phonons and phonon-limited resistivity, in the DFT code (7 atoms): 5,529 s on one H100."]}